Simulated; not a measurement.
{"material": "amorphous Sb₅₀S₂₈Te₂₂", "family": "selector and phase-change alloys", "design": {"base": "Sb", "second": "S", "second_percent": 28, "third": "Te", "third_percent": 22, "fourth": null, "fourth_percent": 0}, "nominal_atomic_percent": {"S": 28.0, "Sb": 50.0, "Te": 22.0}, "method": "One cell of this glass, which learned potentials quenched from the melt and DFT then relaxed. One cell's values scatter about the glass's. The melts were cooled under a load, which was chosen to bring six trial glasses near their measured densities. So fast a quench leaves more disorder than a real glass has, and the composition may really crystallise or unmix. VASP then calculated the cells in r²SCAN+rVV10 at one k-point, without spin. A cell counts as relaxed if no force is over 0.15 eV/Å. A learned potential proposes how the ions follow a strain or a field, and directions in which it slides are pinned. That can leave one cell's modulus a fifth too high. The moduli are Voigt's averages, an upper bound. Neighbours are counted within 0.4 Å of the sum of their covalent radii but not across four-membered rings, and their means are over the atoms. The mean bond length averages each kind of bond's median. The formation energy is from the elements' crystals and molecules, whose runs had their own cutoff and k-meshes, with no correction. The electrons' responses are plain r²SCAN's. The spectrum is of independent electrons on a finer mesh, with the empty bands raised by HSE06's shift. Tauc's line is fitted where α is 100,000 to 400,000 per cm. The index is at 1550 nm, from that spectrum alone. The index leaves out the defects' absorption, below the Tauc gap or under 0.25 eV in r²SCAN. A nearly gapless cell's index can be a fifth from the others'.", "check_against_measurements": {"summary": "Against measurements on chalcogenide films and glasses, this method's mean error, and its root-mean-square error in a change, were: density 3% low and 4% (32 cases, and 1 with no value); Young's modulus 14% low and 20% (32 cases); index 7% high and 11% (18 cases); dielectric constant κ 4% high and 24% (8 cases, and 2 with no value); Tauc gap 22% low and 29% (27 cases). Over amorphous materials of all sorts, they were 1% high and 2% for 50 bond lengths, and 1% high and 13% for 53 coordination numbers. Between like materials the Tauc gap did no better than predicting no change. There were too few cases to judge dielectric constant κ. No formation energy or thermal conductivity was compared.", "properties": {"density": {"bar": "met", "least_change_taken_as_resolved": "10%"}, "Young's modulus": {"bar": "missed, with an error in a change of 20%, against a bar of 13% and 44% for predicting no change", "least_change_taken_as_resolved": "22%"}, "refractive index": {"bar": "missed, with an error in a change of 11%, against a bar of 3.5% and 22% for predicting no change", "least_change_taken_as_resolved": "13%"}, "mean bond length": {"bar": "missed, with an error in a change of 2.7% among films, against a bar of 2% and 22% for predicting no change", "least_change_taken_as_resolved": "4%"}, "mean coordination number": {"bar": "missed, with an error in a change of 13% (15% among films), against a bar of 10% and 69% for predicting no change", "least_change_taken_as_resolved": "17%"}}, "failed": {"Tauc gap, between like materials": "an error in a change of 29%, against a bar of 9% and 24% for predicting no change"}}, "atoms_in_the_cell": {"S": 28, "Sb": 50, "Te": 22}, "density_g_per_cm3": 5.251, "youngs_modulus_gpa": 21.713, "mean_coordination": 2.6, "mean_bond_length_angstrom": 2.722, "formation_energy_ev_per_atom": -0.069, "bulk_modulus_gpa": 18.243, "shear_modulus_gpa": 8.341, "failures": [], "structure_from_the_learned_potential": {"cubic_cell_side_angstrom": 14.407, "positions_angstrom": {"S": [[12.899, 13.556, 7.638], [0.973, 2.278, 4.831], [10.718, 2.108, 8.911], [2.148, 12.731, 8.434], [1.908, 5.195, 6.898], [12.391, 5.786, 13.288], [10.863, 4.495, 6.162], [3.399, 10.612, 0.272], [9.176, 8.328, 2.918], [10.758, 13.816, 12.719], [0.407, 3.068, 13.905], [6.043, 12.693, 7.553], [9.966, 7.785, 11.866], [12.096, 6.072, 2.323], [11.335, 5.567, 9.502], [1.03, 12.863, 4.901], [4.469, 1.099, 10.126], [13.728, 3.208, 7.715], [3.328, 2.646, 1.898], [3.669, 10.121, 10.246], [13.684, 7.408, 5.783], [0.401, 8.404, 8.824], [14.349, 11.007, 1.732], [0.462, 0.267, 1.993], [8.631, 11.381, 5.145], [3.392, 5.02, 13.73], [12.272, 2.52, 3.132], [11.648, 13.452, 2.466]], "Sb": [[0.859, 2.797, 2.25], [5.302, 7.047, 5.153], [12.848, 10.968, 10.468], [12.509, 10.835, 4.367], [1.366, 0.681, 7.698], [10.633, 6.602, 0.425], [2.24, 7.999, 10.609], [9.108, 4.503, 4.345], [3.404, 8.312, 1.23], [10.68, 6.919, 4.247], [0.526, 11.742, 12.228], [3.323, 2.689, 8.593], [6.622, 1.257, 13.147], [5.255, 3.242, 11.282], [11.83, 13.648, 10.067], [13.98, 8.475, 3.522], [4.001, 0.289, 2.017], [6.957, 0.739, 8.083], [13.001, 12.626, 0.454], [0.969, 5.515, 13.609], [13.93, 11.261, 7.816], [1.994, 11.996, 2.718], [13.469, 0.387, 4.034], [6.646, 1.46, 1.653], [7.597, 6.676, 10.316], [9.703, 10.054, 10.814], [10.068, 10.623, 2.73], [12.588, 3.513, 9.956], [3.929, 11.955, 6.543], [7.039, 13.148, 4.508], [12.323, 7.117, 11.152], [8.947, 1.215, 11.449], [4.665, 8.672, 7.464], [9.114, 11.542, 13.318], [5.594, 11.825, 0.698], [12.35, 1.232, 13.533], [2.978, 12.372, 10.813], [1.542, 7.676, 6.792], [10.596, 3.3, 12.476], [7.351, 9.801, 7.681], [3.99, 4.69, 4.111], [2.181, 2.058, 12.387], [11.605, 2.205, 6.625], [0.02, 4.647, 5.392], [4.244, 7.219, 13.05], [10.75, 1.365, 1.605], [6.013, 8.137, 2.547], [7.229, 5.327, 6.442], [3.058, 0.008, 5.342], [10.442, 12.732, 6.428]], "Te": [[0.736, 8.934, 12.814], [6.753, 5.932, 12.962], [11.492, 10.153, 0.088], [2.793, 14.119, 13.834], [6.913, 9.53, 10.524], [7.157, 9.608, 14.261], [6.354, 12.968, 12.36], [6.005, 5.207, 2.176], [9.287, 4.021, 0.507], [8.702, 1.097, 5.808], [11.439, 10.001, 6.915], [2.183, 9.513, 4.099], [5.242, 11.029, 3.723], [8.115, 13.463, 1.844], [8.915, 7.436, 7.298], [0.372, 0.622, 10.778], [4.985, 6.293, 9.04], [7.663, 3.393, 9.799], [9.249, 12.812, 9.046], [5.179, 2.265, 6.458], [1.629, 5.789, 3.009], [0.815, 5.191, 10.818]]}}, "structure_relaxed_by_dft": {"cubic_cell_side_angstrom": 14.576, "positions_angstrom": {"S": [[13.058, 13.759, 7.85], [0.956, 2.374, 4.834], [10.79, 2.013, 8.876], [2.244, 13.12, 8.678], [1.815, 5.259, 6.941], [12.562, 5.89, 13.485], [10.829, 4.557, 6.235], [3.457, 10.588, 0.412], [9.329, 8.489, 2.899], [10.827, 14.085, 13.13], [0.542, 3.122, 14.063], [6.069, 12.964, 7.659], [10.11, 7.873, 12.093], [12.273, 6.22, 2.389], [11.362, 5.593, 9.698], [0.968, 13.092, 4.977], [4.611, 1.1, 10.188], [13.739, 3.365, 7.757], [3.296, 2.825, 1.853], [3.539, 10.228, 10.038], [13.824, 7.543, 5.719], [0.262, 8.444, 8.844], [0.022, 11.209, 1.793], [0.477, 0.355, 1.995], [8.672, 11.624, 5.349], [3.458, 5.117, 13.634], [12.35, 2.592, 3.159], [11.796, 13.69, 2.517]], "Sb": [[0.821, 2.851, 2.199], [5.362, 6.959, 5.212], [12.987, 11.171, 10.665], [12.677, 10.975, 4.388], [1.387, 0.807, 7.842], [10.829, 6.758, 0.45], [2.092, 8.133, 10.567], [9.165, 4.608, 4.332], [3.562, 8.215, 1.122], [10.785, 7.029, 4.242], [0.575, 12.076, 12.322], [3.435, 2.72, 8.731], [6.842, 0.8, 13.39], [5.637, 2.905, 11.693], [11.937, 13.844, 10.11], [14.241, 8.688, 3.498], [4.236, 0.571, 2.053], [6.969, 0.735, 8.295], [13.132, 12.802, 0.56], [1.037, 5.589, 13.765], [13.986, 11.412, 7.96], [2.04, 12.168, 2.885], [13.615, 0.499, 4.03], [6.804, 1.753, 1.945], [7.776, 6.526, 10.426], [9.746, 10.061, 10.987], [10.239, 10.788, 2.727], [12.566, 3.477, 9.998], [3.857, 12.297, 6.88], [7.061, 13.367, 4.603], [12.48, 7.132, 11.292], [9.237, 1.115, 11.797], [4.658, 8.379, 7.64], [8.926, 11.694, 13.322], [5.6, 11.779, 0.845], [12.513, 1.327, 13.668], [3.177, 12.416, 10.992], [1.464, 7.747, 6.796], [10.684, 3.389, 12.707], [7.222, 9.773, 7.741], [4.01, 4.574, 4.137], [2.22, 2.069, 12.43], [11.717, 2.299, 6.629], [0.01, 4.727, 5.328], [4.426, 7.314, 13.032], [10.909, 1.463, 1.534], [6.127, 8.055, 2.542], [7.402, 5.371, 6.506], [2.977, 0.085, 5.445], [10.418, 13.002, 6.517]], "Te": [[0.751, 9.112, 12.809], [6.923, 5.998, 13.134], [11.637, 10.366, 0.177], [3.309, 14.484, 13.904], [6.966, 9.484, 10.594], [7.209, 9.666, 14.398], [6.585, 12.856, 11.914], [6.043, 5.088, 2.21], [9.436, 4.162, 0.592], [8.72, 0.98, 5.94], [11.584, 10.161, 6.919], [2.262, 9.698, 4.25], [5.513, 10.972, 3.623], [8.119, 13.792, 2.003], [9.004, 7.614, 7.33], [0.363, 0.501, 11.001], [5.124, 6.136, 9.283], [7.842, 3.434, 10.006], [9.324, 12.931, 9.131], [5.234, 2.239, 6.56], [1.692, 5.843, 3.082], [0.604, 5.311, 10.978]]}}, "run_times": ["melt and quench on a learned NEP in LAMMPS, and an anneal on PET-MAD-S 1.6, 6 runs (100 atoms): 879 to 1,109 s each on 4 vCPUs (AMD EPYC).", "r²SCAN+rVV10 relaxation in VASP, 6 runs (100 atoms): 1,063 to 1,479 s each on 16 vCPUs (AMD EPYC, Intel Xeon).", "r²SCAN response to a field in VASP, with no result, 2 runs: 6,597 to 9,078 s each on 16 vCPUs (AMD EPYC).", "r²SCAN+rVV10 elastic constants in VASP, 6 runs (100 atoms): 1,100 to 3,497 s each on 16 vCPUs (AMD EPYC, Intel Xeon).", "HSE06 levels in VASP, 4 runs (100 atoms): 159 to 225 s each on 16 vCPUs (AMD EPYC, Intel Xeon).", "r²SCAN optical spectrum in VASP, 4 runs (100 atoms): 508 to 716 s each on 16 vCPUs (AMD EPYC, Intel Xeon).", "r²SCAN response to a field in VASP, 2 runs (100 atoms): 4,862 to 5,898 s each on 16 vCPUs (AMD EPYC, Intel Xeon).", "r²SCAN+rVV10 force constants in VASP, 2 runs (100 atoms): 653 to 887 s each on 16 vCPUs (AMD EPYC)."]}